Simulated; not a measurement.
{"formula": "ThTc2", "space_group": "P6_3/mmc", "property": "relaxed structure and formation energy", "method": {"name": "r²SCAN", "program": "our DFT code", "known_error": "On alloys and other crystals with few anions or none in our tests, it missed measured formation enthalpies by 0.05 eV per atom and volumes by 1.5% on average. Its competing phases and elements may have used one too. Put on one zero, their energies agreed within 0.13 meV per atom in nine of ten, but about one magnetic run in fifty ended in another state."}, "notes": ["A learned potential took the relaxation's first steps, and DFT finished it. No distortion of lower symmetry was looked for, except any that an order of spins or orbitals brings, so the crystal may be unstable against one.", "The values with spin–orbit coupling rest on a further run, with no atom moved. All the others leave it out. In our tests on ThN and ThTe, the coupling raised the formation energy by 0.01 eV per atom in our DFT code, but by 0.06 and 0.03 in VASP.", "The hull is built from a list of measured and predicted phases of these elements, in the same method. Most of those were relaxed by a learned potential and then loosely by DFT, which in a few left the potential's cell as it was.", "In our tests the cohesive energies of 22 transition metals missed by 0.4 eV per atom on average, and a compound carries its elements' errors in proportion.", "In our tests the cohesive energies of Th to Cm missed by up to 1 eV per atom.", "The density takes Tc's mass number as 98.", "The states at the Fermi level are averaged over about 0.1 eV.", "A label such as Tc1 counts that element's sites, in the structure's order.", "The formation energy is relative to fcc Th and hcp Tc."], "caution": "Some of these results are doubtful; see the notes after them.", "structure": {"cell": {"a": 5.229, "c": 9.789}, "sites": [["Th", "4f", "1/3", "2/3", 0.0648], ["Tc", "2a", 0, 0, 0], ["Tc", "6h", 0.8306, 0.6612, 0.25]], "relaxed_in": "r²SCAN", "before_relaxation": {"source": "a calculated one from the Materials Project", "space_group": "P6_3/mmc", "cell": {"a": 5.228, "c": 9.806}, "sites": [["Th", "4f", "1/3", "2/3", 0.0644], ["Tc", "2a", 0, 0, 0], ["Tc", "6h", 0.8306, 0.6612, 0.25]]}}, "values": {"formation_energy_eV_per_atom": -0.13, "energy_above_hull_meV_per_atom": 0, "cohesive_energy_eV_per_atom": 6.28, "band_gap_eV": 0.0, "states_at_fermi_level_per_eV_per_atom": 0.74, "unenhanced_sommerfeld_coefficient_mJ_per_K2_per_mol_of_atoms": 1.73, "density_g_per_cm3": 12.26, "volume_Å3_per_atom": 19.32, "magnetic_order": "none", "formation_energy_with_spin_orbit_eV_per_atom": -0.145, "band_gap_with_spin_orbit_eV": 0.0, "states_at_fermi_level_with_spin_orbit_per_eV_per_atom": 0.73, "dimensions_of_bonding": 3, "is_polar": false, "nearest_neighbours_Å": {"Tc–Tc": 2.57, "Th–Tc": 3.09}, "neighbours": {"Th": "12 Tc (3 at 3.09, 6 at 3.18 and 3 at 3.42 Å) and 4 Th (3 at 3.27 and 1 at 3.63 Å)", "Tc1": "6 Tc at 2.89 Å and 6 Th at 3.09 Å [icosahedron]", "Tc2": "6 Tc (2 at 2.57, 2 at 2.66 and 2 at 2.89 Å) and 6 Th (4 at 3.18 and 2 at 3.42 Å) [icosahedron]"}, "lowest_mixture_of_other_formulas": [{"formula": "Th2Tc3", "space_group": "Cmce", "share_of_atoms": 0.833, "formation_energy_eV_per_atom": -0.145, "structure_is_from": "Alexandria"}, {"formula": "Tc", "share_of_atoms": 0.167}], "energy_above_that_mixture_meV_per_atom": -9}, "measured": ["Measured: band gap 0 eV (C-14, a metal, no gap)."], "notes_on_the_results": {"notes": ["Learned potentials relaxed some other structures of this formula and put them higher, and DFT didn't calculate them, so one may still be lower.", "Technetium and thorium have no stable isotopes, so this crystal is radioactive.", "No lower state came from starting with parallel spins."]}, "run_times": {"relaxation_and_ground_state": ["Our DFT code, r²SCAN single point, 5 runs (12 atoms): from 12 s (196 k-points, light settings) to 23 s (196 k-points, spin-polarised, light settings) on 4 vCPUs (AMD EPYC), summing to 96 s.", "Our DFT code, r²SCAN relaxation, 2 runs (12 atoms): 12 s (500 k-points, 4 steps) and 15 s (196 k-points, 8 steps) on 16 vCPUs (AMD EPYC).", "Our DFT code, r²SCAN single point with band energies (12 atoms, 256 k-points, bands at 108 k-points): 12 s on 16 vCPUs (AMD EPYC).", "Our DFT code, r²SCAN single point with density of states (12 atoms, 108 k-points, 864-point k-mesh for the density of states): 17 s on 4 vCPUs (AMD EPYC).", "Our DFT code, r²SCAN+SOC single point with density of states (12 atoms, 108 k-points, 864-point k-mesh for the density of states): 32 s on 16 vCPUs (AMD EPYC).", "Together these used 26 vCPU-minutes."]}}